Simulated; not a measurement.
{"subject": "Diffusion of one Cu adatom on two layers of pseudomorphic Re on Ru(0001)", "series": ["Adatoms on two layers of pseudomorphic Re on Ru(0001), in which the adatom changes", "Cu adatoms on Ru(0001), with a pseudomorphic cap beneath them, in which the cap changes"], "substrate": "The cell has Re₃₂Ru₄₈ and one adatom, in 10.79 × 10.79 Å at 60°, and is 24.0 Å high. It was cut from the hcp crystal (a = 2.697 Å in r²SCAN+rVV10, and r²SCAN+rVV10's c/a of 1.577), with close-packed rows along x, and its lowest 32 atoms are held. The added element's arrangement is a chosen model, begun on the sites that continue the metal's own stacking, and wasn't compared with others, such as mixed, clustered or misfitted ones. The clean slab was relaxed in each semilocal method, also from one random shake, which found nothing lower by over 0.02 eV. No other reconstruction was tried, whatever the real face does.", "method": {"r²SCAN+rVV10": "Plane-wave PAW in the DFT code, with a cutoff of 450 eV (the middle of a smooth one), 3 × 3 k-points centred on Γ, Gaussian smearing of 0.15 eV extrapolated to zero, and a dipole correction. Sites and saddles were run without spin, unless a test of each found a lower magnetic state. Each site and saddle is converged to 0.03 eV/Å on DFT's own forces, and each saddle's DFT curvature along its path is negative or nearly zero, unless a doubt says otherwise. Forces had an SCF tolerance of 1e-6 eV an atom, which is looser than the default. Each energy had the default, and the program's search for lower electronic states.", "PBEsol": "Converged in the same way at its own lattice constant (-0.2%), with a cutoff of 420 eV. Its points began at r²SCAN+rVV10's, and it had no search of its own for other sites or paths.", "RPBE": "Converged in the same way at its own lattice constant (+1.4%), with a cutoff of 420 eV. Its points began at r²SCAN+rVV10's, and it had no search of its own for other sites or paths.", "search": "The learned potential PET-MAD-S v1.6.0 and then PET-OMat-S v1.0.0, corrected to this case's 12 r²SCAN+rVV10 points, proposed the structures. From 6 unlike places it found 2 sites and traced 2 paths between sites, and 4 exchanges with one surface atom, of which DFT followed the lowest if it came within about 0.6 eV of the hops. Every energy here is DFT's, but which sites a saddle joins, and the stability of each point in other directions, rest on that corrected potential. An exchange that DFT didn't follow can still end far below the adatom's lowest site.", "left_out": "The energies have no zero-point or thermal part, and no spin–orbit coupling. The cell is neutral, and the surface has no defects but those named."}, "known_errors": ["No measurement on a strained, capped, alloyed or partly covered metal was compared. Against 87 measured barriers on flat faces, mostly of metals, r²SCAN+rVV10's median error is 26% (0.08 eV), more often too high than too low, which misses our mark of 20%. Between cases that share an adatom or a substrate and differ by over 0.1 eV, it has the right order in 169 of 186 pairs, with a mean error of 47% of the mean difference. The measurements have errors too, and those of different laboratories sometimes differ severalfold. On the 67 that all three have, the median errors are 25% in r²SCAN+rVV10, 26% in PBEsol and 19% in RPBE.", "Against 26 measured adsorption energies of metal atoms, nearly all on metals, r²SCAN+rVV10's median error is 26% (0.53 eV; always guessing the measured median gives 15%), and it binds too strongly in 21. That misses our mark of 10%.", "A harder search from other starts, begun on another potential, was made for 24 random cases of this sort. It changed none of 31 barriers by over 0.03 eV, and 2 more had a value in only one of the searches. Rearranged structures are only met by chance, and it met one over 0.1 eV below the usual search's lowest in 1 of those cases. In one its lowest site was 1.6 eV (20%) higher.", "In 15 random cases on flat metals, two more layers with a finer k-mesh and more vacuum changed barriers by a mean of 0.01 eV (2% of their mean size) and at most 0.03 eV, and adsorption energies by a mean of 0.04 eV (1% or less of their mean size) and at most 0.14 eV. In 1 case the larger cell gave no barrier. In one more the two cells' lowest sites were unlike structures, 2.8 eV apart.", "In 11 random cases on flat metals, a wider cell changed barriers by a mean of 0.01 eV (3% of their mean size) and at most 0.07 eV, and adsorption energies by a mean of 0.04 eV (1% of their mean size) and at most 0.11 eV. In one more the two cells' lowest sites were unlike structures, 1.1 eV apart."], "meanings": "An adsorption energy is from the clean slab and the free atom, and is negative where the atom binds. A barrier for hopping is the highest saddle on the lowest route that was found from the adatom's lowest site to a copy of it, less that site's energy. A structure counts as rearranged, and not as a site, if an atom of the slab has left its place, or if the adatom lies over 2 Å below where it would touch the slab from above (by covalent radii).", "energies_eV": {"barrier for hopping, in the easiest direction": {"r²SCAN+rVV10": 0.153, "PBEsol": 0.156, "RPBE": 0.131}, "adsorption energy": {"r²SCAN+rVV10": -3.73, "PBEsol": -3.699, "RPBE": -2.9}}, "agreement_between_methods": ["The barrier for hopping spans 0.025 eV among these 3 methods, or 17% of their mean size.", "The adsorption energy spans 0.830 eV among these 3 methods, or 24% of their mean size.", "They agree on the sign of each energy that more than one of them gives."], "rates_per_second": {"about": "At 25, 100, 250 and 400 °C, for crossing one copy of that saddle from the site that its barrier counts from, by transition-state theory with no tunnelling or recrossing. Every method takes r²SCAN+rVV10's prefactors, which treat the adatom alone, on a held slab, as a quantum harmonic oscillator. The prefactors haven't been checked against measurements, and an error of 0.1 eV in a barrier changes a rate 49-fold at 25 °C and 5.6-fold at 400 °C.", "hopping, in the easiest direction": {"prefactor": "2.1e12, 2.1e12, 2.1e12, 2.1e12 (from vibrations of 2.6, 2.6 and 5.9 THz at the site, and 3.2 and 6.0 THz across the saddle)", "note": "The barrier is under 3 kT from 250 °C in RPBE, and from 400 °C in r²SCAN+rVV10 and PBEsol. The motion is then no longer by separate hops, and the rate is only a scale.", "r²SCAN+rVV10": "5.5e9, 1.8e10, 7.1e10, 1.5e11", "PBEsol": "4.9e9, 1.7e10, 6.7e10, 1.4e11", "RPBE": "1.3e10, 3.6e10, 1.2e11, 2.2e11", "fastest_over_slowest": "2.6, 2.2, 1.7, 1.5"}}, "routes_in_r²SCAN+rVV10": {"barrier for hopping, in the easiest direction": "Routes of this height span the whole plane. On the corrected potential one of them has 2 moves, of 1.6 and 1.6 Å, and advances by (-2.7, 0.0) Å."}, "sites_and_saddles_in_r²SCAN+rVV10": {"lowest site": {"place": "an hcp hollow (above an atom of the second layer)", "nearest_neighbours_A": "3 Re at 2.54", "height_over_the_clean_slab's_outermost_atom_A": 2.01, "most_displaced_atom_of_the_slab": "Re, by 0.04 Å", "adatom's_Bader_charge_e": 0.01, "adatom's_Hirshfeld_moment_muB": 0.0, "change_in_the_work_function_eV": -0.49, "atoms_around_the_adatom_A": "Cu 0.00 0.00 0.00; Re 0.00 -1.58 -1.98; Re -1.37 0.79 -1.98; Re 1.37 0.79 -1.98; Re -2.70 -1.56 -2.01; Re 2.70 -1.56 -2.01; Re 0.00 3.11 -2.01; Re 0.00 0.00 -4.10"}, "saddle of the hop": {"energy_over_the_lowest_site_eV": 0.153, "place": "a bridge", "nearest_neighbours_A": "2 Re at 2.47", "height_over_the_clean_slab's_outermost_atom_A": 2.06, "most_displaced_atom_of_the_slab": "Re, by 0.05 Å", "adatom's_Bader_charge_e": 0.03, "adatom's_Hirshfeld_moment_muB": 0.0, "change_in_the_work_function_eV": -0.51, "adatom's_rough_share_of_the_motion_along_the_path": 0.97, "atoms_around_the_adatom_A": "Cu 0.00 0.00 0.00; Re -0.62 1.24 -2.05; Re 0.77 -1.16 -2.05; Re -1.94 -1.12 -2.01; Re 2.09 1.20 -2.02; Re -3.30 1.21 -2.06; Re -0.60 -3.46 -2.06; Re 0.75 3.55 -2.06; Re 3.45 -1.13 -2.06"}, "other site 1": {"energy_over_the_lowest_site_eV": 0.075, "place": "an fcc hollow (above no atom of the second layer)", "nearest_neighbours_A": "1 Re at 2.55, 2 Re at 2.56", "height_over_the_clean_slab's_outermost_atom_A": 2.05, "most_displaced_atom_of_the_slab": "Re, by 0.04 Å", "adatom's_Bader_charge_e": 0.02, "adatom's_Hirshfeld_moment_muB": 0.0, "change_in_the_work_function_eV": -0.5, "atoms_around_the_adatom_A": "Cu 0.00 0.00 0.00; Re -1.36 -0.79 -2.01; Re 1.37 -0.79 -2.01; Re 0.00 1.58 -2.01; Re 0.00 -3.11 -2.05; Re -2.69 1.56 -2.05; Re 2.70 1.56 -2.05"}}, "clean_surface": {"work_function_eV": {"r²SCAN+rVV10": 5.31, "PBEsol": 5.26, "RPBE": 4.96}, "top_layer's_d_band_centre_from_the_Fermi_level_eV": {"r²SCAN+rVV10": {"Re": -0.59}}}, "free_atom": {"moment_muB": {"r²SCAN+rVV10": 1.0, "PBEsol": 1.0, "RPBE": 1.0}}, "run_times": ["r²SCAN+rVV10 relaxation of a bulk metal in the DFT code (2 atoms): 12 s on 8 vCPUs (AMD EPYC).", "r²SCAN+rVV10 relaxation of a clean slab (80 atoms): 556 s on 16 vCPUs (AMD EPYC).", "search for sites and paths on the learned potential PET-MAD-S v1.6.0 (81 atoms): 168 s on 8 vCPUs (Intel Xeon).", "r²SCAN+rVV10 single points that steer the search in the DFT code, 2 runs (81 atoms): 58 to 298 s each on 16 vCPUs (AMD EPYC).", "search for sites and paths on the learned potential PET-OMat-S v1.0.0, corrected to the DFT points so far, 3 runs (81 atoms): 80 to 257 s each on 8 vCPUs (AMD EPYC, Intel Xeon).", "r²SCAN+rVV10 points that settle a minimum, and its search for lower states, in the DFT code, 2 runs (81 atoms): 672 to 1,115 s each on 16 vCPUs (AMD EPYC, Intel Xeon).", "r²SCAN+rVV10 points that settle a saddle, and its search for lower states, in the DFT code (81 atoms): 677 s on 16 vCPUs (AMD EPYC).", "r²SCAN+rVV10 single point of a clean slab, with the search for lower states, in the DFT code (80 atoms): 997 s on 16 vCPUs (AMD EPYC).", "r²SCAN+rVV10 states of a free atom in the DFT code (1 atoms): 31 s on 8 vCPUs (AMD EPYC).", "r²SCAN+rVV10 single points for the adatom's vibrations in the DFT code, 2 runs (81 atoms): 262 to 853 s each on 16 vCPUs (AMD EPYC, Intel Xeon 6975P-C).", "PBEsol relaxation of a bulk metal in the DFT code (2 atoms): 8 s on 8 vCPUs (AMD EPYC).", "PBEsol relaxation of a clean slab, 2 runs (80 atoms): 25 to 279 s each on 16 vCPUs (AMD EPYC).", "PBEsol single point of a clean slab, with the search for lower states, in the DFT code (80 atoms): 459 s on 16 vCPUs (AMD EPYC).", "PBEsol states of a free atom in the DFT code (1 atoms): 11 s on 8 vCPUs (AMD EPYC).", "PBEsol points that settle a minimum, and its search for lower states, in the DFT code, 2 runs (81 atoms): 397 to 916 s each on 16 vCPUs (Intel Xeon, Intel Xeon 6975P-C).", "PBEsol points that settle a saddle, and its search for lower states, in the DFT code (81 atoms): 365 s on 16 vCPUs (AMD EPYC).", "RPBE relaxation of a bulk metal in the DFT code (2 atoms): 8 s on 8 vCPUs (AMD EPYC).", "RPBE relaxation of a clean slab, 2 runs (80 atoms): 24 to 270 s each on 16 vCPUs (AMD EPYC).", "RPBE single point of a clean slab, with the search for lower states, in the DFT code (80 atoms): 439 s on 16 vCPUs (AMD EPYC).", "RPBE states of a free atom in the DFT code (1 atoms): 11 s on 8 vCPUs (AMD EPYC).", "RPBE points that settle a minimum, and its search for lower states, in the DFT code, 2 runs (81 atoms): 430 to 576 s each on 16 vCPUs (AMD EPYC, Intel Xeon 6975P-C).", "RPBE points that settle a saddle, and its search for lower states, in the DFT code (81 atoms): 610 s on 16 vCPUs (Intel Xeon 6975P-C)."]}